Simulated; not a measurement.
{"material": "amorphous SiO₂/largely crystalline HfO₂ with an oxide layer of 75% In and 25% Ho", "family": "dipole layers between amorphous silica and largely crystalline hafnia", "design": {"dopant": "Ho", "codopant": "In", "share": 75}, "added_cations_1e14_per_cm2": {"Ho": 1.81, "In": 5.44}, "method": "Learned potentials made this structure. NEP89 quenched the two films, and PET-MAD relaxed them, and then, with every mass set to 25 u, melted the middle of the stack at 5000 K, held it at 3200 K for 4.5 ps, cooled it to 1400 K in 9 ps and then to 100 K, and relaxed it. r²SCAN in our DFT code at 500 eV (PAW, Γ point, dipole correction) then relaxed it for up to 12 steps, towards 0.12 eV/Å. Atoms tagged 0 stayed where the potentials put them, and those tagged 2 moved as one body. The undoped stacks' and crystalline oxides' values were calculated beforehand in our DFT code, with the same PAW files. A threshold shift is the vacuum step of a blank, which is the same stack with a layer of HfO₂, less this stack's. The learned potential is poor for open 4f shells, so it melted Y in place of Ho, and only the DFT relaxation tells the two apart. There Ho is trivalent, with its 4f electrons held in the core, so their levels are left out of the gap.", "check_against_measurements": "This method missed its check: for six elements, differences between mean shifts were 0.32 V off, where 0.25 was allowed and predicting no change gives 0.44. That supports a large change's direction, and not its size. The other quantities are unchecked. No measured shift was compared for Ho. No measured shift was compared for In.", "limits": "There is no silicon channel, gate metal or fixed charge, and the layer was put at the interface by hand. The potentials have no explicit long-range electrostatics. PET-MAD's energies favour large dipoles more than r²SCAN's do, so it probably exaggerates differences between layers. The slab's free faces can set its gap. The melt's height is fixed by an assumed volume for each oxide, which the added thickness mostly repeats.", "note": "This is one small glass. Its step scatters from glass to glass by 0.6 to 1.2 V, depending on the layer, so only the mean of many is a prediction. A state's shares are as our DFT code divides it among the atoms, and another division would give other shares.", "caution": "Some of these results are doubtful; see the notes after them.", "zero_of_the_shifts": "The blank only adds HfO₂ to HfO₂, which should shift nothing, yet its vacuum step lies 0.26 ± 0.05 V from that of the stack with no layer, for an unknown cause. So the zero of these shifts is unsure by about that much, and those from the blank were mostly more negative than the measured ones. This layer's mean shift is negative from the blank and positive from the stack with no layer, so the calculation doesn't show which way it moves a threshold.", "threshold_shift_of_all_cells_V": {"mean": -0.193, "standard_error": 0.067, "cells": 126, "mean_from_the_stack_with_no_layer": 0.059}, "r2SCAN": {"vacuum_step_hafnia_less_silica_eV": -1.562, "slab_gap_eV": 3.03, "highest_filled_state_shares": {"O": 0.96, "Si": 0.0, "Hf": 0.04, "In": 0.0, "Ho": 0.0}, "lowest_empty_state_shares": {"O": 0.53, "Si": 0.03, "Hf": 0.08, "In": 0.36, "Ho": 0.0}, "threshold_shift_V": 0.266, "largest_force_left_eV_per_angstrom": 1.219, "dopants": {"Ho": {"effective_coordination_number": 5.48, "oxygen_bond_angstrom": 2.234, "share_of_its_oxygens_on_Si": 0.7, "share_of_its_oxygens_on_Hf": 0.5}, "In": {"effective_coordination_number": 4.82, "oxygen_bond_angstrom": 2.142, "share_of_its_oxygens_on_Si": 0.57, "share_of_its_oxygens_on_Hf": 0.61}}, "Si_O_Si_bridges": 37, "oxygens_on_one_Si": 22, "O_O_bonds": 0}, "structure_from_the_learned_potentials": {"cell_angstrom": [10.5, 10.5, 29.0], "elements": "O O Si O O O O Si O O O Si O O O Si O Si Si O O O O O O O Si O Si Si O O O Si O O Si O Si O Si O O O O Si O O Si O Si O O O O Si O O Si O O Si Si O O Si Si O Si Si O O O O Hf O O O O O O O O O Hf Hf O Hf Hf O O Hf O Hf O O O Hf O Hf Hf O O O O O O Hf Hf O O O Hf Hf O O Hf O Hf O O Hf O O O Hf O O O O Hf Hf O Hf O O O Hf O O O O Hf Hf O O O O O O In In In In O O Ho O In In Ho O O O", "tags": "10001001100001100100101100100110101011111001100111110011100001001111001122121112221222121112211211212121222122111212121122221221111222112111212111111111111111111111", "positions_angstrom": [[6.463, 9.14, 9.917], [10.329, 9.98, 5.496], [3.38, 1.358, 6.199], [6.757, 5.049, 8.393], [0.856, 9.304, 9.915], [6.169, 8.656, 5.695], [4.841, 9.188, 7.878], [3.982, 9.316, 11.801], [8.114, 1.628, 12.308], [3.032, 5.545, 5.27], [8.821, 7.913, 5.572], [7.364, 7.682, 6.239], [7.902, 3.769, 6.424], [1.089, 7.022, 11.385], [3.211, 1.824, 10.482], [0.332, 0.782, 6.314], [10.494, 8.426, 7.604], [4.214, 2.049, 9.2], [10.331, 9.633, 8.693], [9.469, 2.91, 8.42], [9.371, 3.756, 11.021], [4.723, 3.605, 9.02], [5.484, 5.677, 10.688], [5.454, 0.993, 9.334], [10.488, 4.592, 6.716], [1.016, 7.548, 5.305], [10.279, 3.401, 9.721], [3.54, 8.05, 5.933], [9.413, 3.357, 6.859], [5.242, 6.388, 12.167], [10.477, 2.084, 15.523], [0.295, 0.471, 7.917], [0.692, 2.159, 10.202], [10.304, 8.426, 5.974], [3.899, 9.608, 10.207], [1.853, 0.997, 5.878], [0.044, 5.94, 14.822], [8.341, 7.392, 10.363], [4.441, 2.948, 15.594], [9.35, 6.622, 13.967], [1.854, 2.178, 11.314], [9.912, 2.078, 5.992], [6.963, 6.157, 5.935], [6.839, 3.467, 10.716], [0.785, 4.61, 9.205], [3.625, 4.202, 6.037], [1.872, 6.428, 7.436], [2.393, 9.181, 12.174], [7.79, 8.433, 9.302], [5.806, 3.701, 16.111], [5.976, 4.458, 9.726], [1.136, 1.412, 12.673], [3.558, 1.579, 7.806], [3.666, 2.724, 5.347], [3.212, 3.815, 15.002], [5.18, 9.881, 9.291], [4.728, 7.89, 11.914], [4.324, 0.111, 5.732], [2.386, 6.914, 5.952], [5.187, 4.408, 6.404], [7.48, 7.823, 7.838], [1.066, 8.639, 11.392], [4.714, 9.126, 6.276], [2.556, 3.998, 7.26], [10.239, 9.112, 12.223], [9.017, 1.882, 16.289], [8.026, 3.253, 11.851], [2.162, 3.57, 12.064], [6.7, 4.818, 6.781], [1.29, 4.928, 7.672], [4.066, 5.626, 12.954], [8.805, 9.718, 9.165], [6.432, 5.803, 23.665], [1.182, 8.557, 21.905], [4.217, 0.031, 16.011], [1.174, 5.829, 21.713], [2.693, 7.023, 18.974], [9.996, 9.86, 15.188], [7.829, 4.035, 13.233], [4.686, 8.559, 21.893], [4.684, 0.584, 21.708], [6.432, 0.553, 23.661], [4.625, 10.486, 18.027], [2.929, 5.804, 23.659], [9.934, 9.677, 22.202], [8.18, 1.84, 23.298], [3.06, 9.758, 20.105], [8.181, 7.089, 23.295], [7.514, 7.252, 18.021], [7.71, 9.26, 17.982], [2.858, 4.543, 20.059], [4.682, 1.842, 23.291], [4.68, 3.307, 21.902], [8.102, 0.166, 19.372], [6.354, 4.73, 19.807], [9.932, 8.242, 23.73], [3.691, 8.422, 16.598], [7.988, 9.614, 15.833], [6.43, 8.244, 23.717], [4.904, 1.102, 19.69], [4.682, 7.094, 23.286], [1.62, 9.644, 17.959], [6.43, 2.994, 23.726], [9.972, 10.185, 20.006], [1.178, 3.305, 21.902], [9.929, 5.8, 23.665], [8.188, 8.554, 21.904], [2.71, 3.177, 18.338], [9.927, 4.424, 22.195], [9.928, 2.992, 23.722], [9.413, 6.731, 18.468], [6.341, 10.018, 20.124], [9.614, 4.802, 17.909], [2.928, 4.425, 22.195], [2.362, 0.328, 15.283], [2.935, 8.243, 23.716], [3.83, 8.642, 18.559], [9.935, 0.551, 23.674], [0.833, 0.217, 16.451], [9.647, 5.053, 15.857], [2.929, 2.993, 23.722], [2.935, 9.676, 22.191], [8.187, 0.578, 21.717], [4.683, 5.829, 21.709], [2.906, 1.776, 19.815], [1.18, 1.84, 23.294], [2.936, 0.552, 23.659], [3.94, 5.033, 17.648], [5.462, 7.342, 18.831], [1.23, 4.757, 17.761], [6.54, 3.558, 18.064], [6.432, 4.425, 22.196], [8.178, 3.3, 21.902], [1.179, 7.091, 23.294], [9.197, 0.594, 17.323], [3.705, 2.103, 16.816], [8.179, 5.828, 21.713], [1.384, 0.39, 19.546], [10.03, 4.478, 19.894], [4.758, 3.023, 18.905], [1.177, 0.582, 21.713], [6.032, 9.937, 15.471], [6.438, 9.676, 22.191], [4.581, 5.582, 19.528], [0.865, 4.906, 13.865], [1.153, 1.754, 18.017], [4.766, 10.42, 12.64], [8.553, 3.068, 17.305], [6.916, 1.778, 19.034], [7.628, 7.573, 16.067], [2.158, 5.618, 12.317], [1.552, 2.923, 14.15], [6.432, 0.701, 13.53], [9.725, 0.352, 13.209], [7.473, 5.287, 17.462], [7.907, 9.652, 13.618], [8.389, 7.787, 12.432], [1.126, 6.911, 15.538], [1.11, 5.879, 19.666], [2.644, 6.361, 16.718], [7.531, 5.413, 14.841], [4.901, 1.66, 14.706], [6.593, 6.52, 13.085], [7.92, 1.326, 15.256]]}, "structure_after_r2SCAN": {"cell_angstrom": [10.5, 10.5, 29.0], "elements": "O O Si O O O O Si O O O Si O O O Si O Si Si O O O O O O O Si O Si Si O O O Si O O Si O Si O Si O O O O Si O O Si O Si O O O O Si O O Si O O Si Si O O Si Si O Si Si O O O O Hf O O O O O O O O O Hf Hf O Hf Hf O O Hf O Hf O O O Hf O Hf Hf O O O O O O Hf Hf O O O Hf Hf O O Hf O Hf O O Hf O O O Hf O O O O Hf Hf O Hf O O O Hf O O O O Hf Hf O O O O O O In In In In O O Ho O In In Ho O O O", "tags": "10001001100001100100101100100110101011111001100111110011100001001111001122121112221222121112211211212121222122111212121122221221111222112111212111111111111111111111", "positions_angstrom": [[6.491, 9.111, 9.928], [10.329, 9.98, 5.496], [3.38, 1.358, 6.199], [6.757, 5.049, 8.393], [0.916, 9.35, 9.87], [6.169, 8.656, 5.695], [4.841, 9.188, 7.878], [3.936, 9.236, 11.935], [8.153, 1.577, 11.969], [3.032, 5.545, 5.27], [8.821, 7.913, 5.572], [7.364, 7.682, 6.239], [7.902, 3.769, 6.424], [1.161, 6.932, 11.071], [3.322, 1.723, 10.421], [0.332, 0.782, 6.314], [10.494, 8.426, 7.604], [4.288, 2.031, 9.152], [10.331, 9.633, 8.693], [9.469, 2.91, 8.42], [9.47, 3.729, 10.972], [4.723, 3.605, 9.02], [5.378, 5.603, 10.676], [5.539, 0.98, 9.239], [10.488, 4.592, 6.716], [1.016, 7.548, 5.305], [10.346, 3.403, 9.662], [3.54, 8.05, 5.933], [9.413, 3.357, 6.859], [5.183, 6.349, 12.134], [10.557, 2.222, 15.244], [0.295, 0.471, 7.917], [0.836, 2.184, 9.972], [10.304, 8.426, 5.974], [4.044, 9.767, 10.402], [1.853, 0.997, 5.878], [0.076, 5.866, 14.38], [8.343, 7.292, 10.282], [4.57, 3.065, 15.143], [9.366, 6.529, 13.561], [1.928, 2.105, 11.136], [9.912, 2.078, 5.992], [6.963, 6.157, 5.935], [6.891, 3.477, 10.607], [0.805, 4.655, 9.205], [3.625, 4.202, 6.037], [1.872, 6.428, 7.436], [2.34, 9.018, 12.154], [7.802, 8.399, 9.293], [5.929, 3.818, 15.636], [5.969, 4.457, 9.693], [1.126, 1.325, 12.373], [3.558, 1.579, 7.806], [3.666, 2.724, 5.347], [3.242, 3.958, 14.804], [5.22, 9.872, 9.306], [4.824, 7.892, 11.825], [4.324, 0.111, 5.732], [2.386, 6.914, 5.952], [5.187, 4.408, 6.404], [7.48, 7.823, 7.838], [1.052, 8.523, 11.276], [4.714, 9.126, 6.276], [2.556, 3.998, 7.26], [10.19, 8.948, 12.064], [9.086, 2.019, 15.907], [8.087, 3.224, 11.696], [2.34, 3.457, 11.921], [6.7, 4.818, 6.781], [1.29, 4.928, 7.672], [3.945, 5.736, 12.961], [8.82, 9.685, 9.204], [6.539, 5.857, 23.172], [1.289, 8.611, 21.412], [4.224, 0.023, 15.251], [1.28, 5.883, 21.221], [2.821, 7.041, 18.563], [10.052, 9.927, 14.808], [7.852, 3.905, 13.11], [4.793, 8.613, 21.4], [4.791, 0.638, 21.215], [6.539, 0.607, 23.168], [4.604, 10.488, 17.458], [3.036, 5.858, 23.166], [10.042, 9.731, 21.71], [8.287, 1.894, 22.805], [3.178, 9.78, 19.588], [8.288, 7.143, 22.802], [7.534, 7.326, 17.585], [7.912, 9.292, 17.597], [2.978, 4.584, 19.568], [4.789, 1.896, 22.799], [4.788, 3.362, 21.41], [8.212, 0.256, 18.963], [6.348, 4.838, 19.316], [10.039, 8.296, 23.237], [3.679, 8.622, 15.814], [8.086, 9.725, 15.526], [6.537, 8.298, 23.224], [4.988, 1.004, 19.138], [4.788, 7.148, 22.794], [1.735, 9.65, 17.456], [6.536, 3.048, 23.234], [10.094, 10.226, 19.534], [1.285, 3.359, 21.409], [10.036, 5.854, 23.172], [8.295, 8.608, 21.412], [2.861, 3.175, 17.908], [10.034, 4.478, 21.702], [10.035, 3.046, 23.23], [9.447, 6.773, 18.06], [6.476, 10.039, 19.636], [9.657, 4.873, 17.512], [3.035, 4.479, 21.702], [2.311, 0.721, 14.793], [3.042, 8.298, 23.223], [3.65, 8.733, 17.794], [10.042, 0.606, 23.181], [0.886, 0.318, 16.043], [9.71, 5.09, 15.506], [3.036, 3.047, 23.229], [3.042, 9.73, 21.698], [8.294, 0.632, 21.224], [4.79, 5.883, 21.217], [3.006, 1.801, 19.375], [1.287, 1.894, 22.801], [3.043, 0.606, 23.166], [4.119, 5.034, 17.227], [5.462, 7.498, 18.205], [1.327, 4.752, 17.294], [6.545, 3.623, 17.659], [6.539, 4.479, 21.704], [8.285, 3.355, 21.41], [1.286, 7.145, 22.801], [9.276, 0.705, 16.912], [3.901, 2.107, 16.272], [8.286, 5.882, 21.22], [1.51, 0.416, 19.104], [10.15, 4.506, 19.458], [4.852, 2.927, 18.411], [1.284, 0.636, 21.22], [6.208, 10.372, 15.314], [6.545, 9.731, 21.699], [4.607, 5.834, 19.064], [0.823, 4.715, 13.512], [1.264, 1.765, 17.594], [4.534, 10.141, 13.18], [8.568, 3.164, 16.925], [7.008, 1.82, 18.574], [7.659, 7.686, 15.643], [2.132, 5.498, 12.047], [1.67, 2.787, 13.934], [6.53, 0.882, 13.307], [9.735, 0.312, 12.839], [7.515, 5.368, 17.015], [7.842, 9.702, 13.332], [8.241, 7.785, 12.31], [1.241, 6.832, 14.961], [1.208, 5.938, 19.168], [2.722, 5.893, 15.958], [7.571, 5.358, 14.637], [4.927, 2.038, 13.958], [6.56, 6.414, 12.996], [8.101, 1.457, 14.785]]}, "notes_on_the_results": {"known_limit": "Where our DFT code holds a lanthanide's 4f shell in the core, it uses pslibrary's PAW files with an added f projector. That projector was set by agreement with VASP, so a repeat in VASP isn't wholly independent. "}, "run_times": ["melt and quench of 2 cells with the learned potential PET-MAD, 64 runs (164 atoms): 1,989 to 6,169 s each on 4 vCPUs (AMD EPYC, Intel Xeon).", "r²SCAN relaxation in our DFT code, 128 runs (164 atoms): 141 to 1,187 s each on 16 vCPUs (AMD EPYC, Intel Xeon).", "HSE06 single point in our DFT code, 4 runs (164 atoms): 423 to 1,317 s each on 16 vCPUs (AMD EPYC, Intel Xeon)."]}